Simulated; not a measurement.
{"series": "The resistivity of foreign atoms on the Mo site 4i of Al8Mo3", "what_changes": "the foreign element", "about": "These values are gathered from the members' own records, and the series may have further members that aren't given here. A pair of members is compared in the methods that have both. The methods disagree on it if two put it in opposite orders, each by more than any stated margin, and it's otherwise too close to tell if one is within that margin. Signs are counted likewise. A percentage is null where the mean size is within the margin. Agreement between methods doesn't show that they're right.", "quantities": [{"quantity": "the added resistivity in the dilute limit, in µΩ·cm per at.%, as a mean over directions", "methods_and_checks": ["The cold residual resistivity of a lone relaxed defect, by plane-wave PAW DFT, with no spin–orbit coupling. This method passed its lab check on elemental metals. The main method differed from the measured residual resistivities of 67 solutes and vacancies, in 12 elemental metals, by 30% on average, where our limit for passing is 35%. The 6 vacancies were off by a factor of 1.6 on average (5 too high), and the 12 solutes in cobalt by a factor of 1.6 on average (11 too low). The worst was a magnetic solute, too low by a factor of 4.9 in r²SCAN, but within a quarter in three other functionals. The main method differed from 6 less certain values, among them Ru's only two, by a factor of 2.3 on average. We found no measurement for Rh, Ir or a compound."], "members": [{"member": "C in a hole 2.1 Å from a vacancy on the Mo site 4i", "note": "Its final runs have a smearing of 0.03 eV, in place of our usual 0.1, unless this note says otherwise. Defects add very much in this crystal, as they do in semimetals. The value is only the slope at vanishing concentration, with the pure, cold crystal's Fermi level. A whole at.% would shift and blur the bands, and may add far less, as it may at room temperature. The small cell's value is 66% lower, so the large one's may not have converged. In r²SCAN, PBEsol, RPBE and LAK the program warns that the defect's disturbance fills the supercell.", "r²SCAN": 11000.0, "PBEsol": 10700.0, "RPBE": 11400.0, "LAK": 12500.0}, {"member": "N bound to a vacancy on the Mo site 4i", "note": "Defects add very much in this crystal, as they do in semimetals. The value is only the slope at vanishing concentration, with the pure, cold crystal's Fermi level. A whole at.% would shift and blur the bands, and may add far less, as it may at room temperature. The small cell's value is 85% higher, so the large one's may not have converged. In r²SCAN, PBEsol, RPBE and LAK the program warns that the defect's disturbance fills the supercell. In PBEsol the sum over the host's states may be over 5% off, by the program's own estimate.", "r²SCAN": 3800.0, "PBEsol": 4030.0, "RPBE": 4350.0, "LAK": 4430.0}, {"member": "O bound to a vacancy on the Mo site 4i", "note": "Defects add very much in this crystal, as they do in semimetals. The value is only the slope at vanishing concentration, with the pure, cold crystal's Fermi level. A whole at.% would shift and blur the bands, and may add far less, as it may at room temperature. The small cell's value is 85% lower, so the large one's may not have converged. In r²SCAN, PBEsol, RPBE and LAK the program warns that the defect's disturbance fills the supercell.", "r²SCAN": 14100.0, "PBEsol": 15300.0, "RPBE": 16200.0, "LAK": 16000.0}, {"member": "Cl bound to a vacancy on the Mo site 4i", "note": "Defects add very much in this crystal, as they do in semimetals. The value is only the slope at vanishing concentration, with the pure, cold crystal's Fermi level. A whole at.% would shift and blur the bands, and may add far less, as it may at room temperature. The small cell's value is 53% lower, so the large one's may not have converged. Its r²SCAN energy of formation is about 0.3 eV lower than in the small cell, and so may not have converged. Another form lies within 0.04 eV, and may be the real one. In r²SCAN, PBEsol, RPBE and LAK the program warns that the defect's disturbance fills the supercell.", "r²SCAN": 11900.0, "PBEsol": 9400.0, "RPBE": 11000.0, "LAK": 16000.0}], "agreement": {"margin": 0.1, "all methods": {"on_each_member's_sign": {"agree": 4, "disagree": 0}, "on_each_pair's_order": {"agree": 4, "disagree": 1, "too_close_to_tell": 1}}, "PBEsol against r²SCAN": {"on_each_member's_sign": {"agree": 4, "disagree": 0}, "on_each_pair's_order": {"agree": 5, "disagree": 1}, "mean_difference": -342.0, "mean_absolute_difference_as_percent_of_the_mean_size": 10.4, "mean_absolute_difference_in_changes_between_members_as_percent_of_their_mean_size": 36.6}, "RPBE against r²SCAN": {"on_each_member's_sign": {"agree": 4, "disagree": 0}, "on_each_pair's_order": {"agree": 5, "disagree": 1}, "mean_difference": 538.0, "mean_absolute_difference_as_percent_of_the_mean_size": 9.7, "mean_absolute_difference_in_changes_between_members_as_percent_of_their_mean_size": 28.8}, "LAK against r²SCAN": {"on_each_member's_sign": {"agree": 4, "disagree": 0}, "on_each_pair's_order": {"agree": 5, "disagree": 0, "too_close_to_tell": 1}, "mean_difference": 2030.0, "mean_absolute_difference_as_percent_of_the_mean_size": 19.9, "mean_absolute_difference_in_changes_between_members_as_percent_of_their_mean_size": 34.0}}}]}